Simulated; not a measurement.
{"formula": "Th2PuP3", "space_group": "Immm", "property": "magnetic ground state among collinear orders", "method": {"name": "r²SCAN", "program": "dft", "known_error": "On compounds of Ce, Yb and the actinides in our tests, it told rightly whether a magnet has a net moment or is an antiferromagnet in 29 of 41, and gave moments to 30 of 43 that have no magnetic order."}, "notes": ["The moments are spins alone, and a site's is that within a sphere whose radius is about 0.4 of its atom's shortest bond.", "A label such as P1 counts that element's sites, in the structure's order.", "The values with spin–orbit coupling rest on a further run, with no atom moved and the spins started along c. All the others leave it out. A small change in an actinide's spin doesn't show that the coupling matters little.", "A partly filled 5f shell has several states in r²SCAN, and a calculation can end in one that is up to 0.1 eV per atom above the lowest, with another gap and another ranking of the magnetic orders. In our tests, r²SCAN's volumes for metals with moments on plutonium ran from 6% too small to 10% too large.", "The moments on plutonium are the spins alone, without the orbital moment, which opposes the spin and is usually as large or larger. The real moments on plutonium, and their order, may be quite different, and in many such metals they vanish. With five 5f electrons plutonium's real moment is about 1 μB at most, and with six it is zero, so a larger spin here doesn't mean a larger real moment.", "The fillings of the 5f orbitals in these states weren't compared, so some of the difference between them may not be a coupling of the spins.", "DFT can miss strong correlation in the 5f bands of plutonium, so the real states at the Fermi level may be quite different.", "r²SCAN can give a metal moments that are too large, or that the real one lacks, and can choose the wrong order."], "caution": "Some of these results are doubtful; see the notes after them.", "values": {"magnetic_order": "antiferromagnetic", "kind_of_order_is_decided_in_this_method": true, "net_moment_μB_per_formula_unit": 0.0, "site_moments_μB": {"Pu": [4.86, -4.86], "P1": [0.03, -0.03], "P2": [0.04, -0.04]}, "with_spin_orbit": {"sizes_of_spin_moments_μB": {"Pu": 4.62}}, "without_it_on_the_same_k_points": {"sizes_of_spin_moments_μB": {"Pu": 4.85}}, "list_of_orders": [{"order": "the ground state's order (spins opposed in none of the Pu–Pu pairs at 4.13 Å, none at 5.84 Å and 2/3 at 7.15 Å)", "energy_meV_per_magnetic_atom": -37}, {"order": "spins opposed in none of the Pu–Pu pairs at 4.13 Å, all at 5.84 Å and 2/3 at 7.15 Å", "energy_meV_per_magnetic_atom": -22}, {"order": "parallel spins", "energy_meV_per_magnetic_atom": 0}, {"order": "spins opposed in all of the Pu–Pu pairs at 4.13 Å, none at 5.84 Å and 2/3 at 7.15 Å", "energy_meV_per_magnetic_atom": 3.1}]}, "structure": {"cell": {"a": 4.133, "b": 5.842, "c": 12.351}, "sites": [["Th", "4i", 0, 0, 0.3336], ["Pu", "2a", 0, 0, 0], ["P", "2d", 0.5, 0, 0.5], ["P", "4j", 0.5, 0, 0.1645]], "relaxed_in": "r²SCAN", "starting_structure": "a calculated one from the Alexandria database"}, "ground_state": {"method": "r²SCAN", "program": "dft", "energy_above_hull_meV_per_atom": 8}, "notes_on_the_results": {"notes": ["By their coarse meshes of k-points, the list's energies can be several meV off.", "Spins are parallel out to 5.84 Å, and opposed in all of the Pu–Pu pairs at 7.14 Å and in none at 7.16 Å. The spins form alternating (001) layers, 6.2 Å apart.", "This is the lowest state found from five collinear starts. The list's distances and energies, per Pu, are from rougher runs with fewer k-points, on the structure relaxed from parallel spins. With the two compared states relaxed and with the full k-points, this state lies 32 meV per Pu below parallel spins. The list leaves out further states, from +42 up."]}}